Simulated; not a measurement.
{"formula": "In4Se3", "space_group": "Pnnm", "property": "point defect", "of": {"defect": "S on Se's site", "site": ["Se", "4g", 0.3484, 0.0957, 0]}, "method": {"name": "r²SCAN+rVV10 supercell at one k-point, searched from several starting structures in PBEsol, corrected for its size, and set against HSE06's band edges", "program": "VASP 6.6.1, with our DFT code for the band edges and the permittivity, and pydefect 0.10.1 for the correction", "known_error": "This sort of defect wasn't checked systematically, but donors' levels deeper than 0.1 eV were 0.4 eV from measured ones on average, and anion vacancies' 0.6 eV; formation energies were 0.5 eV off for Schottky and Frenkel pairs, nearly all in halides, and a like calculation of neutral oxygen vacancies was 0.8 eV off."}, "notes": ["An electron that might trap itself beside it wasn't sought. Only the nearest neighbours are listed, so longer bonds may be left out."], "caution": "Some of these results are doubtful; see the notes after them.", "structure": {"cell": {"a": 12.369, "b": 15.302, "c": 4.099}, "sites": [["In", "4g", 0.0251, 0.1865, 0], ["In", "4g", 0.1048, 0.4253, 0], ["In", "4g", 0.1434, 0.0327, 0], ["In", "4g", 0.1607, 0.7099, 0], ["Se", "4g", 0.3432, 0.4241, 0], ["Se", "4g", 0.3484, 0.0957, 0], ["Se", "4g", 0.3609, 0.7704, 0]], "relaxed_in": "r²SCAN+rVV10", "starting_structure": "a calculated one from the Materials Project"}, "values": {"host_band_gap_eV": 0.6, "stable_charges": [0], "transition_levels": [], "formation_energy_with_fermi_level_at_valence_band_top_eV": {"0": 0.06}, "formation_energy_with_fermi_level_in_mid_gap_eV": 0.06, "growth_for_these_energies": {"favours_the_defect": "most", "chemical_potentials_from_elements_at_0_K_eV": {"S": -1.41, "Se": -1.31}, "in_equilibrium_with": ["the phases into which the crystal would decompose, in its place", "solid InSe from the Materials Project", "solid InS from the Materials Project"]}}, "ground_state": {"method": "r²SCAN+rVV10", "program": "our DFT code", "energy_above_hull_meV_per_atom": 9, "magnetic_order": "none"}, "notes_on_the_results": {"notes": ["Charges from +2 to −2 were calculated, in a supercell of 84 atoms whose images lie 12.3 Å apart. There, at one mean-value k-point, away from Γ, VASP relaxed 17 defect structures with PBEsol, and then, with r²SCAN+rVV10, the best at each charge that the defect held. A relaxation stops, often at its first step in the second functional, once it is predicted to gain under 4 meV more in the first or 8 meV in the second, and that gain is counted. One that runs out of steps may have up to 50 meV left. The size correction (after Kumagai and Oba) uses a static permittivity of 22 to 31 by axis, from our DFT code's perturbation theory with r²SCAN. That functional gives this crystal a direct gap of only 0.44 eV, so the permittivity is a rough one, from a coarse k-mesh that avoids the points of high symmetry. Of three sites it is on the one that is lowest at a charge of 0, by 0.01 and 0.02 eV in PBEsol. Its other charges were started only there, and on another site its levels may differ.", "Aligned by the mean electrostatic potential, HSE06's valence-band top lies 0.11 eV below r²SCAN+rVV10's, and its conduction-band bottom 0.08 eV above r²SCAN+rVV10's, whose gap is 0.40 eV with the supercell's settings. Unless it is said below, a deep level stays put while those edges move, so its depth changes by that edge's shift.", "The defect is neutral at every Fermi level, with no level in the gap.", "At a charge of 0, it has 3 In at 2.60 Å, where Se had 3 In at 2.70 Å.", "These energies put the crystal 9 meV per atom above its competing phases of other formulas, which is within the functional's error, so it is taken as level with them, which narrows the chemical potentials' range or fixes them.", "The remaining notes are on the crystal's structure and ground state.", "In r²SCAN+rVV10, a gap as narrow as this crystal's is often half the real one, or less."]}, "run_times": {"this_property": ["Our DFT code, r²SCAN single point (28 atoms, 12 k-points): 23 s on 4 vCPUs (AMD EPYC).", "Our DFT code, r²SCAN single point (28 atoms, 60 k-points): 19 s on 16 vCPUs (AMD EPYC).", "Our DFT code, r²SCAN single point with band energies, 4 runs (28 atoms, 32 k-points): from 16 s (bands at 7 k-points) to 42 s (bands at 70 k-points) on 16 vCPUs (AMD EPYC), summing to 95 s.", "Our DFT code, r²SCAN single point with band energies (28 atoms, 24 k-points, bands at 4 k-points): 49 s on 4 vCPUs (Intel Xeon Platinum 8488C).", "Our DFT code, HSE06 single point with band energies (28 atoms, 12 k-points, bands at 3 k-points): 3.5 min on 32 vCPUs (Intel Xeon).", "Our DFT code, r²SCAN DFPT permittivity and Born charges with their ground state (28 atoms, 12 k-points): 12 min on 16 vCPUs (AMD EPYC).", "Our DFT code, r²SCAN DFPT Γ-point phonons with their ground state (28 atoms, 12 k-points): 4.1 min on one H100 GPU.", "pydefect, finite-size charge corrections, 12 runs: 2 to 3 s each on 4 vCPUs (AMD EPYC), summing to 27 s.", "Its runs, timed or not, include those on the perfect crystal, and any on an element, but not those behind its hull of competing phases."]}}